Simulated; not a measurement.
{"formula": "Tl2PbIn2Br6", "space_group": "C2/m", "property": "orbital make-up of the electronic states", "method": {"name": "r²SCAN+rVV10, with Löwdin's projections of the states", "program": "our DFT code", "known_error": "In our tests on 61 crystals, our DFT code and VASP agreed within 0.05 eV on a centre and 1 point on a share nine times in ten, but another choice of orbitals often changes a share by 10 to 60% of itself, and typically moves a centre by 0.1 eV, or by 0.3 for an early metal's d and 0.7 for a metal's p."}, "notes": ["Our DFT code projects the states on free atoms' orbitals, made orthogonal by Löwdin's method, and our own script averages over energy, so counts and shares are approximate.", "A shell's centre is the mean energy of the middle 80% of its filled states, over all its element's atoms, and its marks are the means around their 10% and 90% points. Its count includes its share of the bonds, so a formally empty shell has one too.", "Energies are from the valence-band top, and states are counted down to −17 eV. A shell may have gaps between its marks, so its centre is a mean and needn't be a level. Weight in a distant band can pull a mark far out, and the centre too.", "The shares of the highest filled and the lowest empty state are means over any states that are degenerate with them. Those within 0.3 eV can differ, since a flatter band nearby can outweigh that state.", "The rest of the states lies in shells that aren't named, such as most elements' outer s, or in no orbital, as between the atoms.", "These states are calculated without spin–orbit coupling, which would split Br 4p, In 5p, Pb 6p and Tl 6p.", "The remaining notes are on the crystal's structure and ground state.", "Without spin–orbit coupling, the gap in r²SCAN+rVV10 of a halide of Tl or Pb is typically about 10% too narrow.", "With spin–orbit coupling a gap in r²SCAN+rVV10 is usually too narrow, so it needn't be nearer the real one than the gap without."], "values": {"filled_shells": {"Tl 6s": {"electrons_per_atom": 1.9, "centre_eV": -4.37, "lower_mark_eV": -5.7, "upper_mark_eV": -1.3}, "Tl 6p": {"electrons_per_atom": 0.8, "centre_eV": null, "lower_mark_eV": null, "upper_mark_eV": -1.6}, "Pb 6s": {"electrons_per_atom": 2.0, "centre_eV": -7.24, "lower_mark_eV": -8.2, "upper_mark_eV": -1.4}, "Pb 6p": {"electrons_per_atom": 1.4, "centre_eV": null, "lower_mark_eV": null, "upper_mark_eV": -2.2}, "In 5s": {"electrons_per_atom": 1.9, "centre_eV": -2.49, "lower_mark_eV": -4.6, "upper_mark_eV": -0.3}, "In 5p": {"electrons_per_atom": 0.9, "centre_eV": null, "lower_mark_eV": null, "upper_mark_eV": -1.6}, "Br 4p": {"electrons_per_atom": 5.4, "centre_eV": -2.51, "lower_mark_eV": -4.2, "upper_mark_eV": -1.2}}, "shares_within_0.3_eV_of_the_valence_band_top_percent": {"Br 4p": 50, "In 5s": 39, "Tl 6s": 3, "Pb 6s": 3, "Tl 6p": 2, "In 5p": 2, "Pb 6p": 1, "the rest": 1}, "shares_within_0.3_eV_of_the_conduction_band_bottom_percent": {"Tl 6p": 36, "In 5p": 28, "Pb 6p": 17, "Br 4p": 4, "Tl 6s": 1, "In 5s": 1, "the rest": 12}, "shares_of_the_highest_filled_state_percent": {"Br 4p": 54, "In 5s": 35, "Pb 6s": 5, "Tl 6s": 4, "In 5p": 1, "the rest": 1}, "shares_of_the_lowest_empty_state_percent": {"Tl 6p": 43, "In 5p": 27, "Pb 6p": 15, "Br 4p": 1, "the rest": 14}}, "structure": {"cell": {"a": 8.464, "b": 12.74, "c": 7.811, "beta": 105.07}, "sites": [["Tl", "4g", 0, 0.3555, 0], ["Pb", "2a", 0, 0, 0], ["In", "4h", 0, 0.1874, 0.5], ["Br", "4i", 0.1969, 0, 0.7214], ["Br", "8j", 0.2172, 0.1661, 0.2159]], "relaxed_in": "r²SCAN+rVV10", "starting_structure": "a calculated one from the Alexandria database"}, "ground_state": {"method": "r²SCAN+rVV10", "program": "our DFT code", "energy_above_hull_meV_per_atom": 63, "magnetic_order": "none"}, "notes_on_the_results": {"notes": ["Part of Tl 6p lies far down, among the s bands, which pull its lower mark down to −14.8 eV, and can pull its centre too, which comes out at −4.60 eV, so neither is given as a value.", "Part of Pb 6p lies far down, among the s bands, which pull its lower mark down to −14.1 eV, and can pull its centre too, which comes out at −4.38 eV, so neither is given as a value.", "Part of In 5p lies far down, among the s bands, which pull its lower mark down to −14.8 eV, and can pull its centre too, which comes out at −4.54 eV, so neither is given as a value."]}, "run_times": {"this_property": ["Our DFT code, r²SCAN+rVV10 single point with density of states (11 atoms, 4×4×4 k-mesh, 8×8×8 k-mesh for the density of states): 48 s on 16 vCPUs (Intel Xeon)."]}}